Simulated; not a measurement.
{"formula": "HfTa2Se6", "space_group": "C2/m", "property": "electric field gradients and quadrupole couplings", "method": {"name": "r²SCAN+rVV10", "program": "dft", "known_error": "In our tests on 74 crystals, 83 quadrupole couplings of various elements lay typically 10% from the measured ones, and within 25% four times in five, though small ones can be far off."}, "notes": ["The gradients are for atoms at rest. Vzz is the tensor's principal value of largest size. A coupling is the size of eQVzz/h, for the isotope's tabulated quadrupole moment Q (Stone, IAEA, INDC(NDS)-0833, 2021). A site's number counts its element's sites in the structure's order.", "Spin–orbit coupling is left out, which can move the gradients at and beside Hf and Ta. In our tests it moved some heavy elements' by next to nothing, and Bi's in Bi₂Se₃ by over half."], "caution": "Some of these results are doubtful; see the notes after them.", "structure": {"cell": {"a": 13.954, "b": 3.566, "c": 8.814, "beta": 109.02}, "sites": [["Hf", "2a", 0, 0, 0], ["Ta", "4i", 0.3271, 0, 0.6555], ["Se", "4i", 0.0311, 0, 0.3143], ["Se", "4i", 0.3105, 0, 0.3565], ["Se", "4i", 0.3554, 0, 0.9669]], "relaxed_in": "r²SCAN+rVV10", "starting_structure": "a calculated one, made by putting other elements into a structure from the Materials Project or the Crystallography Open Database and relaxing it with the learned potential PET-OMat"}, "values": {"sites": {"Hf": {"Vzz_1e21_V_per_m2": -11.3, "asymmetry": 0.77, "Vzz_axis": "at 48° to its shortest bond (to Se)", "isotope": "177Hf", "quadrupole_coupling_size_MHz": 918, "highest_NQR_line_MHz": 184}, "Ta": {"Vzz_1e21_V_per_m2": -15.3, "asymmetry": 0.38, "isotope": "181Ta", "quadrupole_coupling_size_MHz": 1175, "highest_NQR_line_MHz": 248}, "Se1": {"Vzz_1e21_V_per_m2": -4.64, "asymmetry": 0.35}, "Se2": {"Vzz_1e21_V_per_m2": 1.76, "asymmetry": 0.69}, "Se3": {"Vzz_1e21_V_per_m2": 5.48, "asymmetry": 0.01}}}, "ground_state": {"method": "r²SCAN+rVV10", "program": "dft", "energy_above_hull_meV_per_atom": 41, "magnetic_order": "none"}, "notes_on_the_results": {"notes": ["At Ta, Se1, Se2 and Se3, a coarser mesh of k-points may change the gradient by up to a quarter, or by 0.04 × 10²¹ V/m² where it is small."]}, "run_times": {"this_property": ["r²SCAN+rVV10 single point with electric field gradients, 2 runs (9 atoms): 27 s (972 k-points) and 51 s (2,112 k-points) on 16 vCPUs (AMD EPYC)."]}}